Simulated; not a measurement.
{"formula": "BaCaIr2N2", "space_group": "P-4m2", "property": "optical response and colour of a metal", "method": {"name": "r²SCAN", "program": "dft", "known_error": "In our tests on 21 metals, its reflectance near 633 nm missed the measured one by 4 percentage points in the median, but by 19 to 28 in copper, TiN and AuAl₂, and in an earlier test by 38 in VN."}, "notes": ["The spectrum is that of independent particles, without local fields or spin–orbit coupling. The free electrons' damping isn't calculated, but taken as 0.1 eV. The transitions between bands are smeared by 0.1 eV, and their lifetimes, which would smooth peaks and dips, are left out.", "The lowest plasmon is taken as the first energy at which ε₁ rises through zero with an ε₂ under 2, or under 5 if that zero is sharp. The strongest peak of energy loss can lie far higher. Over 8 eV ε₁ often grazes zero, so the plasmon can be many eV wide, and another zero could have counted. Its energy hasn't been tested against measurement."], "structure": {"cell": {"a": 3.75, "c": 7.903}, "sites": [["Ba", "1a", 0, 0, 0], ["Ca", "1d", 0, 0, 0.5], ["Ir", "2f", 0.5, 0.5, 0.2841], ["N", "2g", 0, 0.5, 0.2826]], "relaxed_in": "r²SCAN", "starting_structure": "a calculated one from the Open Quantum Materials Database"}, "values": {"unscreened_plasma_energy_of_free_electrons_eV": 5.36, "least_unscreened_plasma_energy_over_polarisations_eV": 1.28, "polarisation_of_plasmon_and_onset": "across c", "lowest_plasmon_eV": 11.82, "interband_onset_eV": null, "reflectance_percent": {"450 nm": 40, "550 nm": 37, "633 nm": 58, "650 nm": 59}, "permittivity_at_633_nm": {"ε1": -1.8, "ε2": 4.6}, "dip_in_reflectance": {"wavelength_nm": 540, "reflectance_percent": 37}, "interband_ε2": {"0.5 eV": 18, "0.75 eV": 22, "1 eV": 15, "1.25 eV": 12, "1.5 eV": 8.5, "2 eV": 4.1, "3 eV": 8.5, "5 eV": 3.3}, "plasmonic_quality_−ε1/ε2_at_633_nm": 0.39, "colour_CIELAB": {"L*": 72, "a*": 11, "b*": 2, "C*": 11}, "sunlight_absorbed_by_an_opaque_piece_percent": 42, "daylight_through_a_10_nm_film_percent": 46, "width_of_hyperbolic_range_eV": 0.65, "absorption_of_a_small_sphere_in_water_um2_per_um3": {"400 to 700 nm": 26, "700 to 1350 nm": 5.5}, "mean_interband_ε2_from_800_to_2500_nm": 16}, "ground_state": {"method": "r²SCAN", "program": "dft", "energy_above_hull_meV_per_atom": 7, "magnetic_order": "none"}, "notes_on_the_results": {"notes": ["A reflectance is a flat surface's at normal incidence, and the colour is that of its mirror reflection in daylight. They and ε are means over polarisations. The film is free-standing, and the sunlight is AM1.5G. The sphere is far smaller than the wavelength, and a value for a range is a mean over photon energy. The dip is the lowest clear local minimum from 390 to 750 nm, and its place is only rough.", "The crystal is so anisotropic that the film is calculated from the whole tensor of ε, and not from its mean. The film's value is the daylight that passes through flat grains which are much wider than the wavelength, averaged over all their orientations, for unpolarised light that falls face on. A single crystal 10 nm thick would pass 43 to 54%, depending on its orientation. A film whose grains are far smaller than its thickness would pass 46%, by Bruggeman's effective medium. We haven't tested either model of the grains against a measured film, and grains of a size between them can give a value outside both.", "The free electrons' plasma energy is 5.36 eV (6.5 across c and 1.3 along c). The plasmon is given for light polarised across c, where the crystal conducts best. That polarisation's ε₁ first rises through zero at 3.90 eV, but with an ε₂ of 3.4 that is too damped to count as a plasmon. With such a loss a zero counts only if its width is under a fifth of its energy, and this one's width is 1.41 eV. The lowest zero that is sharp, or has little loss, is the plasmon at 11.82 eV.", "Up to 8 eV, the mean ε₂ of the transitions between bands has local peaks of 22 at 0.8 eV, 10 at 2.5 eV, 4.2 at 5.7 eV and 4.2 at 7.0 eV. For light polarised across c, the ε₂ of the transitions between bands is already over 1 at 0.3 eV, the lowest energy that is looked at, so no onset is given. A clear window, in which it stays under 1 just above the plasmon, is looked for only where the plasmon lies under 5 eV.", "At 633 nm, by axis, ε is −7.5 + 4.5i across c and 9.7 + 4.7i along c. Depending on the polarisation, it reflects 72% across c and 30% along c, a contrast of 43 points by the unrounded values.", "Between 0.5 and 5 eV, a small sphere of it in water absorbs with its most prominent peak at 4.72 eV, where its cross-section for each volume is 73 μm² per μm³ and ε is −0.28 + 3.6i for the polarisation that absorbs most. The sphere's plasmon needs ε₁ near −3.5 and a small ε₂.", "From 1.44 eV to 2.09 eV the crystal is hyperbolic: ε₁ is negative for one polarisation and positive for another, and in both larger in size than ε₂. The loss matters least at 1.86 eV, where ε is −9.8 + 5.1i across c and 8.7 + 4.6i along c. Its lower end is set by the positive ε₁, and just beyond it ε is 5.2 + 5.4i along c. Its upper end is set by the negative ε₁, and just beyond it ε is −4.1 + 4.3i across c. The next widest such range is from 0.51 to 0.76 eV."]}, "run_times": {"this_property": ["r²SCAN single point with independent-particle optics (6 atoms, 512 k-points, 87 bands, k·p interpolation between the k-points): 64 s on 4 vCPUs (AMD EPYC)."]}}